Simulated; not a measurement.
{"formula": "Hf6Zn7", "space_group": "R-3m", "property": "orbital make-up of the electronic states", "method": {"name": "r²SCAN, with Löwdin's projections of the states", "program": "our DFT code", "known_error": "In our tests on 61 crystals, our DFT code and VASP agreed within 0.05 eV on a centre and 1 point on a share nine times in ten, but another choice of orbitals often changes a share by 10 to 60% of itself, and typically moves a centre by 0.1 eV, or by 0.3 for an early metal's d and 0.7 for a metal's p."}, "notes": ["Our DFT code projects the states on free atoms' orbitals, made orthogonal by Löwdin's method, and our own script averages over energy, so counts and shares are approximate.", "A shell's centre is the mean energy of the middle 80% of its filled states, over all its element's atoms, and its marks are the means around their 10% and 90% points. Its count includes its share of the bonds, so a formally empty shell has one too.", "In our tests against measurement (in arXiv:1505.05245 and arXiv:2007.11150), r²SCAN put the d states of Zn and Cd 1.6 to 3.2 eV too high.", "Energies are from the Fermi level, and states are counted down to −17 eV. A shell may have gaps between its marks, so its centre is a mean and needn't be a level. Weight in a distant band can pull a mark far out, and the centre too.", "Densities of states are of both spins, and are converged to about 5%, except beside narrow peaks and in dips. Those at the Fermi level are averaged over about 0.1 eV, so beside a steep edge they take in its tail.", "The rest of the states lies in shells that aren't named, such as most elements' outer s, or in no orbital, as between the atoms. Most metals' empty p shells aren't projected on, so their neighbours' counts and shares take in part of that weight.", "These states are calculated without spin–orbit coupling, which would split Hf 5d.", "The remaining notes are on the crystal's structure and ground state.", "r²SCAN can give a metal moments that are too large, or that the real one lacks, and can choose the wrong order."], "structure": {"cell": {"a": 5.201, "c": 28.771}, "sites": [["Hf", "6c", 0, 0, 0.1658], ["Hf", "6c", 0, 0, 0.3492], ["Hf", "6c", 0, 0, 0.4528], ["Zn", "3a", 0, 0, 0], ["Zn", "18h", 0.1645, 0.8355, 0.7404]], "relaxed_in": "r²SCAN", "starting_structure": "a calculated one from the Open Quantum Materials Database"}, "values": {"filled_shells": {"Hf 5d": {"electrons_per_atom": 3.4, "centre_eV": -1.58, "lower_mark_eV": -5.0, "upper_mark_eV": -0.4}, "Zn 3d": {"electrons_per_atom": 9.9, "centre_eV": -7.32, "lower_mark_eV": -7.8, "upper_mark_eV": -6.9}}, "states_at_the_fermi_level_per_eV_per_atom": 0.49, "mean_states_per_eV_per_atom_in_ranges_from_the_fermi_level": {"−1.5 to 0 eV": 0.81, "−0.3 to 0 eV": 0.55, "0 to 0.3 eV": 0.46, "0 to 1.5 eV": 0.48}, "shares_at_the_fermi_level_percent": {"Hf 5d": 71, "Zn 3d": 1, "the rest": 28}, "states_at_the_fermi_level_per_eV_per_atom_of_its_element": {"Hf 5d": 0.75, "Zn 3d": 0.013}}, "ground_state": {"method": "r²SCAN", "program": "our DFT code", "energy_above_hull_meV_per_atom": 0, "magnetic_order": "antiferromagnetic"}, "notes_on_the_results": {"notes": ["Within 1.5 eV of the Fermi level the density of states, per eV and atom and averaged over about 0.1 eV, is highest (1.30) at −0.70 eV. It stays above half of that from −1.18 to −0.28 eV. Within 1.5 eV of the Fermi level it is lowest (0.34) at +1.40 eV."]}, "run_times": {"this_property": ["Our DFT code, r²SCAN single point with density of states (26 atoms, 8×8×8 k-mesh, 15×15×15 k-mesh for the density of states, spin-polarised): 6.6 min on 16 vCPUs (AMD EPYC)."]}}